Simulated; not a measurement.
{"formula": "C2H2O4", "space_group": "Pbca", "property": "relaxed structure and formation energy", "method": {"name": "r²SCAN+rVV10", "program": "dft", "known_error": "On molecular and organic crystals with hydrogen in our tests, none with a Hubbard U, it put 14 formation energies 0.1 eV per atom below their measured enthalpies, and made volumes 5% too small, on average. Its competing phases and elements may have used any of our builds. Put on one zero, their energies agreed within 0.13 meV per atom in nine of ten, but about one magnetic run in fifty ended in another state."}, "notes": ["The hull is built from a list of measured and predicted phases of these elements, in the same method. Most of those were relaxed by a learned potential and then loosely by DFT, which in a few left the potential's cell as it was.", "The formation energy leaves out zero-point energy, which matters with so much hydrogen.", "The cohesive energy is relative to free atoms, and not to free molecules.", "A label such as O1 counts that element's sites, in the structure's order.", "The formation energy is relative to graphite, H₂ molecules and O₂ molecules.", "Another structure of this formula may hold other molecules, as an isomer does, and then isn't a form of the same compound.", "In a crystal of molecules, the gap in r²SCAN+rVV10 was typically 35 to 45% narrower than by G₀W₀ in our tests."], "caution": "Some of these results are doubtful; see the notes after them.", "values": {"formation_energy_eV_per_atom": -1.084, "energy_above_hull_meV_per_atom": 95, "cohesive_energy_eV_per_atom": 5.02, "band_gap_eV": 3.62, "gap_is_direct": true, "least_direct_gap_eV": 3.62, "density_g_per_cm3": 2.08, "volume_Å3_per_atom": 9.0, "magnetic_order": "none", "dimensions_of_bonding": 0, "is_polar": false, "nearest_neighbours_Å": {"H–O": 1.0, "C–O": 1.22}, "neighbours": {"C": "2 O at 1.22 and 1.30 Å (127° apart) and 1 C at 1.54 Å", "H": "1 O at 1.00 Å, facing 1 O at 1.66 Å (O–H···O 157°)", "O1": "1 H at 1.00 Å and 1 C at 1.30 Å", "O2": "1 C at 1.22 Å"}, "lowest_mixture_of_other_formulas": [{"formula": "CO2", "space_group": "Pa-3", "share_of_atoms": 0.562, "formation_energy_eV_per_atom": -1.384, "structure_is_from": "the Materials Project"}, {"formula": "H2O", "space_group": "R-3", "share_of_atoms": 0.375, "formation_energy_eV_per_atom": -1.067, "structure_is_from": "the Materials Project"}, {"formula": "C", "share_of_atoms": 0.062}], "energy_above_that_mixture_meV_per_atom": 95}, "measured": ["Measured at 298 K: a = 6.094 Å, b = 7.852 Å and c = 6.559 Å (Journal of the American Chemical Society, 2000; COD 4116148). The relaxed volume is 8.2% smaller. In the measured cell, the relaxed fractional coordinates put every atom but H within 0.09 Å of its measured place, and every H within 0.25 Å. A measured place of H is often rough, above all where it was found with X-rays, which hardly see H and put it too near the atom that it is bonded to.", "Measured: formation enthalpy -829 kJ/mol, or -1.074 eV/atom (powder, 298.15 K, solution calorimetry).", "Measured: formation enthalpy -829 kJ/mol (powder, 298.15 K, solution calorimetry)."], "structure": {"cell": {"a": 6.01, "b": 7.546, "c": 6.353}, "sites": [["C", "8c", 0.0826, 0.0585, 0.0606], ["H", "8c", 0.152, 0.1943, 0.5995], ["O", "8c", 0.0422, 0.2254, 0.0293], ["O", "8c", 0.2302, 0.504, 0.6691]], "relaxed_in": "r²SCAN+rVV10", "before_relaxation": {"source": "a measured one from the Crystallography Open Database", "space_group": "Pbca", "cell": {"a": 6.094, "b": 7.852, "c": 6.559}, "sites": [["C", "8c", 0.0843, 0.0551, 0.0567], ["H", "8c", 0.1484, 0.224, 0.5882], ["O", "8c", 0.043, 0.2167, 0.0294], ["O", "8c", 0.2323, 0.5051, 0.6558]]}}, "notes_on_the_results": {"notes": ["DFT reaches this structure both by itself and after a learned potential has taken the relaxation's first steps. No distortion of lower symmetry was looked for, except any that an order of spins or orbitals brings, so the crystal may be unstable against one.", "Its volume ends 8% smaller than in the measured structure from which it began. The calculation leaves out thermal and zero-point expansion.", "The strongest bonds, judged by their lengths, form separate C₂H₂O₄ groups, and the shortest contact between those is H–O at 1.66 Å. Between atoms other than H it is O–O at 2.61 Å.", "Another structure of this formula, a measured one (COD 4507991) in space group P2_1/c, lies 1 meV per atom below the crystal, which counts as a tie, and has nearly the same volume.", "No moments survive from a start with parallel spins.", "The band gap is direct, at Γ."]}, "run_times": {"relaxation_and_ground_state": ["The learned potential PET-MAD, first guess at the structure, which DFT may not use (32 atoms): 19 s on 4 vCPUs (AMD EPYC).", "r²SCAN+rVV10 single point, 2 runs (32 atoms, 36 k-points, spin-polarised): 7 s each on 16 vCPUs (AMD EPYC).", "r²SCAN+rVV10 relaxation, 4 runs (32 atoms): from 11 s (24 k-points, 9 steps) to 15 s (24 k-points, 8 steps) on 16 vCPUs (AMD EPYC), summing to 49 s.", "r²SCAN+rVV10 single point with band energies (32 atoms, 36 k-points, bands at 72 k-points): 9 s on 16 vCPUs (AMD EPYC).", "r²SCAN+rVV10 single point with band energies (32 atoms, 36 k-points, bands at 4 k-points): 10 s on 4 vCPUs (AMD EPYC).", "Together these used 21 vCPU-minutes."]}}